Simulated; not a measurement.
{"formula": "Cs3KCd2Sn2", "space_group": "Pm", "property": "band gap", "method": {"name": "HSE06, without phonons or spin–orbit coupling, but for the values that name the coupling", "program": "dft", "known_error": "In our tests on 27 semiconductors to which it gave under 1 eV, HSE06 missed the measured gap by 0.2 eV on average."}, "notes": ["HSE06's band edges were sought on its k-mesh, at points where the ground state's bands lie at or near their edges, and where its own levels pointed to a narrower gap. So a place that symmetry doesn't fix is usually taken from those bands, and is only rough.", "The change that spin–orbit coupling makes to the gap is from HSE06 made self-consistent with it.", "Coordinates of k are in the reciprocal axes of the conventional cell."], "values": {"band_gap_eV": 0.66, "gap_type": "indirect", "valence_top_at": "near k = (0.32, 0, −0.54)", "conduction_bottom_at": "Γ", "least_direct_gap_eV": 0.69, "least_direct_gap_at": "Γ", "band_gap_with_spin_orbit_eV": 0.66, "least_direct_gap_with_spin_orbit_eV": 0.69}, "structure": {"cell": {"a": 7.136, "b": 6.863, "c": 7.636, "beta": 106.99}, "sites": [["Cs", "1a", 0, 0, 0], ["Cs", "1a", 0.3536, 0, 0.6774], ["Cs", "1b", 0.081, 0.5, 0.3614], ["K", "1b", 0.7389, 0.5, 0.6881], ["Cd", "2c", 0.5399, 0.2479, 0.1902], ["Sn", "1a", 0.7836, 0, 0.4424], ["Sn", "1b", 0.3221, 0.5, 0.9239]], "relaxed_in": "r²SCAN", "starting_structure": "a calculated one from the Open Quantum Materials Database"}, "ground_state": {"method": "r²SCAN", "program": "dft", "energy_above_hull_meV_per_atom": 9, "band_gap_eV": 0.52, "band_gap_with_spin_orbit_eV": 0.51, "magnetic_order": "none"}, "run_times": {"this_property": ["HSE06 single point with band energies, 2 runs (8 atoms): 19 s (12 k-points, bands at 2 k-points) and 22 s (40 k-points, bands at 5 k-points) on 16 vCPUs.", "HSE06+SOC single point with band energies (8 atoms, 12 k-points, bands at 2 k-points): 46 s on 16 vCPUs (AMD EPYC).", "Together these used 23 vCPU-minutes."]}}